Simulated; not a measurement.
{"formula": "Cu8SnS8", "space_group": "P-4m2", "property": "band gap", "method": {"name": "HSE06, without phonons or spin–orbit coupling", "program": "dft", "known_error": "In our tests HSE06 closed several narrow gaps, of up to 0.3 eV, and an optical one of 0.75 eV. A zero can also be false where the real crystal has a lower symmetry."}, "notes": ["The calculation keeps the crystal's symmetry, so it could miss a gap that needs orbitals or charges to order, or atoms to pair."], "values": {"band_gap_eV": 0.0, "band_gap_with_spin_orbit_eV": null}, "structure": {"cell": {"a": 7.514, "c": 5.329}, "sites": [["Cu", "1a", 0, 0, 0], ["Cu", "1d", 0, 0, 0.5], ["Cu", "2g", 0, 0.5, 0.4959], ["Cu", "4h", 0.2476, 0.2476, 0], ["Sn", "1c", 0.5, 0.5, 0.5], ["S", "4j", 0.2524, 0, 0.7463], ["S", "4k", 0.2355, 0.5, 0.7638]], "relaxed_in": "r²SCAN", "starting_structure": "a guess, made by putting other elements into another crystal's structure, and relaxing or resizing it with learned potentials"}, "ground_state": {"method": "r²SCAN", "program": "dft", "energy_above_hull_meV_per_atom": 4, "band_gap_eV": 0.0, "band_gap_with_spin_orbit_eV": 0.0, "magnetic_order": "none"}, "notes_on_the_results": {"notes": ["HSE06 with spin–orbit coupling wasn't run, since so plain a metal would have no gap with it either."]}, "run_times": {"this_property": ["HSE06 single point with band energies (17 atoms, 54 k-points, bands at 7 k-points): 67 s on 16 vCPUs (AMD EPYC).", "HSE06 single point (17 atoms, 54 k-points): 40 s on 16 vCPUs (AMD EPYC).", "Together these used 29 vCPU-minutes."]}}